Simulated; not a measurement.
{"formula": "HfIrBi", "space_group": "F-43m", "property": "electronic permittivity and Born charges", "method": {"name": "HSE06 perturbation theory, with the ions held, on the structure from r²SCAN", "program": "dft", "known_error": "In our tests of HSE06 on 19 crystals without moments, the electronic permittivity was typically 2% from the measured one, and at worst 35% too low."}, "notes": ["HSE06, or a U, can also open a gap in a crystal that is really a metal, and an insulator's response then doesn't apply to it."], "caution": "The crystal's structure or ground state is in some doubt; see the notes after the results.", "structure": {"cell": {"a": 6.417}, "sites": [["Hf", "4a", 0, 0, 0], ["Ir", "4c", 0.25, 0.25, 0.25], ["Bi", "4b", 0.5, 0.5, 0.5]], "relaxed_in": "r²SCAN", "starting_structure": "a calculated one from the Alexandria database"}, "values": {"electronic_permittivity": null, "refractive_index": null, "principal_refractive_indices": null, "birefringence": null, "reflectance_below_the_gap": null, "electronic_polarisability_Å3_per_formula_unit": null, "electronic_permittivity_tensor": null, "born_charges_e": null}, "ground_state": {"method": "r²SCAN", "program": "dft", "energy_above_hull_meV_per_atom": 0, "magnetic_order": "none"}, "notes_on_the_results": {"notes": ["No permittivity is given. The response's own run in HSE06 ended with no gap, or almost none. It had only one start, so its state needn't be the lowest.", "The crystal has no gap in r²SCAN, and a separate run found one of 0.06 eV in HSE06. In our tests on eight semiconductors of Ru or Ir, HSE06's gaps were 0.3 eV wider than measured on average, and r²SCAN's were the nearer in six. Band gap in HSE06, with spin–orbit coupling: none, or under 0.05 eV, against 0.06 eV without it.", "The remaining notes are on the crystal's structure and ground state.", "The ground state's bands, in r²SCAN, touch or overlap only slightly, and that functional can close a real gap."]}, "run_times": {"this_property": ["HSE06 single point (3 atoms, 5×5×5 k-mesh): 6 s on 16 vCPUs (AMD EPYC)."]}}